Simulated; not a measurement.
{"formula": "In4Se3S", "space_group": "P6_3mc", "property": "second-order optical susceptibility", "method": {"name": "r²SCAN perturbation theory to third order, for the electrons at low frequency with the ions held, on the structure from r²SCAN+rVV10", "program": "The DFT code for the response for the crystal's structure, with our own scripts for the figures over directions", "known_error": "In our tests on CdTe, ZnGeP₂, GaAs and ZnO, whose gaps in r²SCAN are under 1.5 eV, the largest entries were 1.2, 1.2, 1.35 and 3.2 times those measured with infrared light (ZnO's by Zu et al., arXiv:2304.14532), and a smaller entry was far rougher."}, "notes": ["The response has local fields but no excitons, and keeps r²SCAN's own gap, which is about 0.9 eV on its k-mesh, though a mesh can miss the band edges.", "d is half of χ⁽²⁾, in Voigt's notation with x along a and z along c. Symmetry, and Kleinman's at low frequency, gives the entries that aren't listed, and all change sign in the inverted crystal.", "A powder's d is Kurtz and Perry's root mean square over orientations, which ignores phase matching. The largest d is a size, without its sign."], "caution": "The crystal's structure or ground state is in some doubt; see the notes after the results.", "values": {"powder_d_pm_per_V": 4.47, "largest_d_with_pump_and_harmonic_polarised_alike_pm_per_V": 5.26, "light_polarised_for_that_d": "at θ = 55° from z, at any φ", "d_pm_per_V": {"d31": -4.56, "d33": 0.02}, "refractive_indices_for_light_polarised": {"across c": 2.662, "along c": 2.568}, "miller_ratio_pm_per_V": 0.022}, "structure": {"cell": {"a": 3.981, "c": 33.458}, "sites": [["In", "2a", 0, 0, 0], ["In", "2a", 0, 0, 0.0834], ["In", "2b", "1/3", "2/3", 0.2467], ["In", "2b", "1/3", "2/3", 0.3299], ["Se", "2a", 0, 0, 0.2083], ["Se", "2a", 0, 0, 0.3684], ["Se", "2b", "1/3", "2/3", 0.9615], ["S", "2b", "1/3", "2/3", 0.1164]], "relaxed_in": "r²SCAN+rVV10", "starting_structure": "a calculated one, made by putting other elements into a structure from the Materials Project or the Crystallography Open Database and relaxing it with the learned potential PET-OMat"}, "ground_state": {"method": "r²SCAN+rVV10", "program": "dft", "energy_above_hull_meV_per_atom": 8, "magnetic_order": "none"}, "notes_on_the_results": {"notes": ["Miller's ratio is the powder's d over the cube of the mean linear susceptibility. The run bounds its own numerical error at 0.01 pm/V in an entry of d, which leaves out the errors of the cutoff and the PAW data.", "The structure was relaxed with older ones.", "The remaining notes are on the crystal's structure and ground state.", "At its size, the gap in r²SCAN+rVV10 is typically 20 to 40% too narrow, by our tests, and can be under half the real one."]}, "run_times": {"this_property": ["r²SCAN DFPT Raman tensors and χ⁽²⁾ with their ground state (16 atoms, 36 k-points, further k-points of its own for the field's response): 17 min on 16 vCPUs (Intel Xeon)."]}}